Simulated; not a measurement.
{"formula": "C12H8O3S", "space_group": "P-1", "property": "band gap", "method": {"name": "HSE06, without phonons or spin–orbit coupling, but for the values that name the coupling", "program": "dft", "known_error": "In our tests on crystals of molecules or rare-gas atoms, HSE06's gap was 2 to 4.6 eV narrower than our G₀W₀'s and 3.8 narrower than one measured band gap, though 0.3 above one edge of absorption."}, "notes": ["HSE06's band edges were sought on its k-mesh, at points where the ground state's bands lie at or near their edges, and where its own levels pointed to a narrower gap. So a place that symmetry doesn't fix is usually taken from those bands, and is only rough.", "Coordinates of k are in the reciprocal axes of the conventional cell."], "structure": {"cell": {"a": 7.065, "b": 7.848, "c": 8.849, "alpha": 102.29, "beta": 97.36, "gamma": 94.03}, "sites": [["C", "2i", 0.1357, 0.3817, 0.2417], ["C", "2i", 0.1434, 0.2332, 0.305], ["C", "2i", 0.1758, 0.3731, 0.0917], ["C", "2i", 0.1912, 0.0779, 0.2187], ["C", "2i", 0.2241, 0.2164, 0.0034], ["C", "2i", 0.2331, 0.0692, 0.0677], ["C", "2i", 0.299, 0.9931, 0.7459], ["C", "2i", 0.3055, 0.8735, 0.8417], ["C", "2i", 0.3176, 0.9377, 0.5881], ["C", "2i", 0.3359, 0.7005, 0.7812], ["C", "2i", 0.3444, 0.7652, 0.5272], ["C", "2i", 0.3543, 0.647, 0.6252], ["H", "2i", 0.0938, 0.5021, 0.3077], ["H", "2i", 0.1083, 0.2389, 0.4218], ["H", "2i", 0.1714, 0.4878, 0.0418], ["H", "2i", 0.1936, 0.9592, 0.2627], ["H", "2i", 0.3124, 0.0327, 0.5155], ["H", "2i", 0.3448, 0.6104, 0.8584], ["H", "2i", 0.3604, 0.7234, 0.4049], ["H", "2i", 0.3755, 0.5112, 0.58], ["O", "2i", 0.1114, 0.2642, 0.7231], ["O", "2i", 0.2812, 0.9108, 0.9949], ["O", "2i", 0.4558, 0.3171, 0.8233], ["S", "2i", 0.2746, 0.2145, 0.815]], "relaxed_in": "r²SCAN+rVV10", "starting_structure": "a measured one from the Crystallography Open Database"}, "values": {"band_gap_eV": 4.07, "gap_type": "indirect, but nearly direct", "valence_top_at": "near k = (0.33, 0.4, −0.23)", "conduction_bottom_at": "zone-boundary point k = (0.5, −0.5, 0)", "least_direct_gap_eV": 4.08, "least_direct_gap_at": "zone-boundary point k = (0.5, −0.5, 0)", "band_gap_with_spin_orbit_eV": 4.07}, "ground_state": {"method": "r²SCAN+rVV10", "program": "dft", "energy_above_hull_meV_per_atom": 269, "band_gap_eV": 3.33, "magnetic_order": "none"}, "notes_on_the_results": {"notes": ["At their nearest, the two edges' k-points lie 0.27 Å⁻¹ apart.", "Spin–orbit coupling doesn't change the gap in r²SCAN on this structure, and so is taken not to change HSE06's."]}, "run_times": {"this_property": ["HSE06 single point with band energies (48 atoms, 12 k-points, bands at 7 k-points): 25 s on 16 vCPUs (AMD EPYC).", "r²SCAN single point, 2 runs (48 atoms): 7 s (24 k-points) and 16 s (96 k-points) on 16 vCPUs (AMD EPYC).", "r²SCAN single point with band energies, 3 runs (48 atoms, 24 k-points): from 12 s (bands at 38 k-points) to 18 s (bands at 108 k-points) on 16 vCPUs (AMD EPYC), summing to 45 s.", "r²SCAN+SOC single point with band energies (48 atoms, 24 k-points, with a search for the band edges over many further k-points): 20 s on 16 vCPUs (AMD EPYC).", "Together these used 30 vCPU-minutes.", "Of these, the runs added for a study of the band edges with spin–orbit coupling (methods run: r²SCAN, r²SCAN+SOC) used 23 vCPU-minutes.", "A calculation may also rest on runs that weren't added for it."]}}